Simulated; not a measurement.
{"series": "Wet etching of Ge(OH)₃–OGe(OH)₃, with 6 further water molecules", "what_changes": "the etchant", "about": "These values are gathered from the members' own records, and the series may have further members that aren't given here. A pair of members is compared in the methods that have both. The methods disagree on it if two put it in opposite orders, each by more than any stated margin, and it's otherwise too close to tell if one is within that margin. Signs are counted likewise. A percentage is null where the mean size is within the margin. Agreement between methods doesn't show that they're right.", "quantities": [{"quantity": "the free-energy barrier at 25 °C, in kJ/mol, as the largest rise from the separate reactants, their complex or an intermediate", "methods_and_checks": ["Each cluster is a free molecule, whose name gives the bond that breaks after a dash, or as atoms 1 and 2 of its SMILES, and one step's rate isn't a film's etch rate. The functionals' values are def2-TZVPD single points by PySCF 2.15.1, in SMD water unless another continuum is named, on B3LYP-D4's structures, which a learned potential proposed, and with B3LYP-D4's vibrations. Any CCSD(T) is Psi4 1.11's DLPNO, with MP2's correction to the basis limit and ωB97M-V's solvation. The separate reactants are the cluster alone, and the etchant with its waters, each at 1 mol/L but for water, which is pure. Every method's barrier is along the path whose top is the lowest found by ωB97M-V, though it may start from a minimum beside that path, and every method's highest free energy is on that same path, which needn't be the lowest by the other methods. These calculations missed their check against measurements. ωB97M-V's barriers are 13 kJ/mol (17%) off on average for molecules in water, and order 49 of 53 clearly different pairs rightly, but its differences are about as far off as the measured ones are large. Against films' etch rates it's 27 kJ/mol (30%) off for Si, Ge and their compounds, and 44 (54%) too low for metals' oxides. It orders only 24 of 35 clear pairs of films rightly, and wrongly makes nitride faster than silica in dilute HF, and Ge slower than Si in H₂O₂.", {"for": ["OH⁻", "H₃O⁺ (hydrolysis)"], "about": "Water's own path also runs in such a bath, so a barrier above water's doesn't mean that this etchant slows the step."}, {"for": ["H₃O⁺ (hydrolysis)"], "about": "H₃O⁺ has to stay beside the bond, and one of its own few waters attacks, so its barrier is probably higher than in a bath. "}], "members": [{"member": "water", "note": "Associative.", "ωB97M-V": 40.4, "PBE0-D3(BJ)": 39.8, "r²SCAN-D4": 30.1, "LC-ωPBE-D3(BJ)": 40.9}, {"member": "OH⁻", "note": "Associative.", "ωB97M-V": 23.2, "PBE0-D3(BJ)": 17.4, "r²SCAN-D4": 23.0, "LC-ωPBE-D3(BJ)": 19.3}, {"member": "H₃O⁺ (hydrolysis)", "note": "Associative.", "PBE0-D3(BJ)": 44.0, "r²SCAN-D4": 36.4, "LC-ωPBE-D3(BJ)": 54.3}, {"member": "HF", "note": "Associative.", "ωB97M-V": 19.9, "PBE0-D3(BJ)": 18.9, "r²SCAN-D4": 16.8, "LC-ωPBE-D3(BJ)": 24.5}, {"member": "F⁻", "note": "Associative.", "ωB97M-V": 57.4, "PBE0-D3(BJ)": 46.9, "r²SCAN-D4": 48.1, "LC-ωPBE-D3(BJ)": 62.0}, {"member": "HF₂⁻", "note": "Associative. Its record lists a doubt.", "ωB97M-V": 21.9, "PBE0-D3(BJ)": 15.9, "r²SCAN-D4": 13.7, "LC-ωPBE-D3(BJ)": 19.7}, {"member": "H₃PO₄", "note": "Associative. Its record lists a doubt.", "ωB97M-V": 40.5, "PBE0-D3(BJ)": 37.3, "r²SCAN-D4": 32.9, "LC-ωPBE-D3(BJ)": 41.3}]}, {"quantity": "the path's highest free energy above the separate reactants at 25 °C, in kJ/mol", "methods_and_checks": ["Each cluster is a free molecule, whose name gives the bond that breaks after a dash, or as atoms 1 and 2 of its SMILES, and one step's rate isn't a film's etch rate. The functionals' values are def2-TZVPD single points by PySCF 2.15.1, in SMD water unless another continuum is named, on B3LYP-D4's structures, which a learned potential proposed, and with B3LYP-D4's vibrations. Any CCSD(T) is Psi4 1.11's DLPNO, with MP2's correction to the basis limit and ωB97M-V's solvation. The separate reactants are the cluster alone, and the etchant with its waters, each at 1 mol/L but for water, which is pure. Every method's barrier is along the path whose top is the lowest found by ωB97M-V, though it may start from a minimum beside that path, and every method's highest free energy is on that same path, which needn't be the lowest by the other methods. These calculations missed their check against measurements. ωB97M-V's barriers are 13 kJ/mol (17%) off on average for molecules in water, and order 49 of 53 clearly different pairs rightly, but its differences are about as far off as the measured ones are large. Against films' etch rates it's 27 kJ/mol (30%) off for Si, Ge and their compounds, and 44 (54%) too low for metals' oxides. It orders only 24 of 35 clear pairs of films rightly, and wrongly makes nitride faster than silica in dilute HF, and Ge slower than Si in H₂O₂.", {"for": ["OH⁻", "H₃O⁺ (hydrolysis)"], "about": "Water's own path also runs in such a bath, so a barrier above water's doesn't mean that this etchant slows the step."}, {"for": ["H₃O⁺ (hydrolysis)"], "about": "H₃O⁺ has to stay beside the bond, and one of its own few waters attacks, so its barrier is probably higher than in a bath. "}], "members": [{"member": "water", "ωB97M-V": 40.4, "PBE0-D3(BJ)": 32.6, "r²SCAN-D4": 20.2, "LC-ωPBE-D3(BJ)": 40.9}, {"member": "OH⁻", "ωB97M-V": -1.4, "PBE0-D3(BJ)": -4.5, "r²SCAN-D4": -11.0, "LC-ωPBE-D3(BJ)": 7.3}, {"member": "H₃O⁺ (hydrolysis)", "PBE0-D3(BJ)": 44.0, "r²SCAN-D4": 36.4, "LC-ωPBE-D3(BJ)": 54.3}, {"member": "HF", "ωB97M-V": 19.9, "PBE0-D3(BJ)": 18.9, "r²SCAN-D4": 10.0, "LC-ωPBE-D3(BJ)": 24.5}, {"member": "F⁻", "ωB97M-V": 54.9, "PBE0-D3(BJ)": 44.8, "r²SCAN-D4": 34.8, "LC-ωPBE-D3(BJ)": 62.0}, {"member": "HF₂⁻", "ωB97M-V": 21.9, "PBE0-D3(BJ)": 15.5, "r²SCAN-D4": 8.6, "LC-ωPBE-D3(BJ)": 19.7}, {"member": "H₃PO₄", "ωB97M-V": 40.5, "PBE0-D3(BJ)": 37.3, "r²SCAN-D4": 32.9, "LC-ωPBE-D3(BJ)": 41.3}]}, {"quantity": "the free energy of the whole reaction with the neutral reagent, between separate molecules with no explicit water at 25 °C, in kJ/mol", "methods_and_checks": ["Each cluster is a free molecule, whose name gives the bond that breaks after a dash, or as atoms 1 and 2 of its SMILES, and one step's rate isn't a film's etch rate. The functionals' values are def2-TZVPD single points by PySCF 2.15.1, in SMD water unless another continuum is named, on B3LYP-D4's structures, which a learned potential proposed, and with B3LYP-D4's vibrations. Any CCSD(T) is Psi4 1.11's DLPNO, with MP2's correction to the basis limit and ωB97M-V's solvation. The separate reactants are the cluster alone, and the etchant with its waters, each at 1 mol/L but for water, which is pure.", "Against eight measured equilibria, ωB97M-V's net reactions are 28 kJ/mol (109%) too favourable for the four in which HF replaces a borate's OH, and 6 (47%) off on average for the rest.", {"for": ["HF"], "about": "Against the NBS tables (Wagman et al., J. Phys. Chem. Ref. Data 11, Suppl. 2, 1982), ωB97M-V in SMD hydrates a lone HF 14 kJ/mol (43%) too weakly, and a water 4 kJ/mol (16%) too strongly, which by itself makes the side with HF too high."}], "members": [{"member": "water", "ωB97M-V": -7.4, "PBE0-D3(BJ)": -7.2, "r²SCAN-D4": -7.9, "LC-ωPBE-D3(BJ)": -6.9, "CCSD(T)": -6.5, "ωB97M-V in C-PCM": -3.5}, {"member": "HF", "ωB97M-V": -29.3, "PBE0-D3(BJ)": -27.7, "r²SCAN-D4": -31.4, "LC-ωPBE-D3(BJ)": -28.6, "CCSD(T)": -25.0, "ωB97M-V in C-PCM": -22.6}, {"member": "H₃PO₄", "ωB97M-V": -1.2, "PBE0-D3(BJ)": -1.5, "r²SCAN-D4": -0.5, "LC-ωPBE-D3(BJ)": -1.7, "CCSD(T)": -0.3, "ωB97M-V in C-PCM": 4.0}], "agreement": {"margin": 4.0, "all methods": {"on_each_member's_sign": {"agree": 1, "disagree": 0, "too_close_to_tell": 2}, "on_each_pair's_order": {"agree": 3, "disagree": 0}}, "PBE0-D3(BJ) against ωB97M-V": {"on_each_member's_sign": {"agree": 2, "disagree": 0, "too_close_to_tell": 1}, "on_each_pair's_order": {"agree": 3, "disagree": 0}, "mean_difference": 0.5, "mean_absolute_difference_as_percent_of_the_mean_size": 5.5, "mean_absolute_difference_in_changes_between_members_as_percent_of_their_mean_size": 6.8}, "r²SCAN-D4 against ωB97M-V": {"on_each_member's_sign": {"agree": 2, "disagree": 0, "too_close_to_tell": 1}, "on_each_pair's_order": {"agree": 3, "disagree": 0}, "mean_difference": -0.633, "mean_absolute_difference_as_percent_of_the_mean_size": 8.7, "mean_absolute_difference_in_changes_between_members_as_percent_of_their_mean_size": 10.0}, "LC-ωPBE-D3(BJ) against ωB97M-V": {"on_each_member's_sign": {"agree": 2, "disagree": 0, "too_close_to_tell": 1}, "on_each_pair's_order": {"agree": 3, "disagree": 0}, "mean_difference": 0.233, "mean_absolute_difference_as_percent_of_the_mean_size": 4.5, "mean_absolute_difference_in_changes_between_members_as_percent_of_their_mean_size": 4.3}, "CCSD(T) against ωB97M-V": {"on_each_member's_sign": {"agree": 2, "disagree": 0, "too_close_to_tell": 1}, "on_each_pair's_order": {"agree": 3, "disagree": 0}, "mean_difference": 2.03, "mean_absolute_difference_as_percent_of_the_mean_size": 16.1, "mean_absolute_difference_in_changes_between_members_as_percent_of_their_mean_size": 12.1}, "ωB97M-V in C-PCM against ωB97M-V": {"on_each_member's_sign": {"agree": 1, "disagree": 0, "too_close_to_tell": 2}, "on_each_pair's_order": {"agree": 3, "disagree": 0}, "mean_difference": 5.27, "mean_absolute_difference_as_percent_of_the_mean_size": 41.7, "mean_absolute_difference_in_changes_between_members_as_percent_of_their_mean_size": 10.0}}}]}